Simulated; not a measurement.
{"formula": "C12H10Br6CuN2O2", "space_group": "P2_1/c", "property": "relaxed structure and formation energy", "method": {"name": "r²SCAN+rVV10", "program": "dft", "known_error": "On molecular and organic crystals with hydrogen in our tests, none with a Hubbard U, it put 14 formation energies 0.1 eV per atom below their measured enthalpies, and made volumes 5% too small, on average. Its competing phases and elements may have used any of our builds. Put on one zero, their energies agreed within 0.13 meV per atom in nine of ten, but about one magnetic run in fifty ended in another state."}, "notes": ["The hull is built from a list of measured and predicted phases of these elements, in the same method. Most of those were relaxed by a learned potential and then loosely by DFT, which in a few left the potential's cell as it was.", "In our tests the cohesive energies of 22 transition metals missed by 0.4 eV per atom on average, and a compound carries its elements' errors in proportion.", "The formation energy leaves out zero-point energy, which matters with so much hydrogen, and in our tests those of compounds rich in N–H bonds lay 0.06 to 0.19 eV per atom below their measured enthalpies.", "The cohesive energy is relative to free atoms, and not to free molecules.", "An organic compound can lie far above the hull and still keep, since its bonds change only over high barriers.", "The groups are judged by their atoms' distances, and leave out bonds to metals.", "A label such as H1 counts that element's sites, in the structure's order.", "The formation energy is relative to N₂ molecules, H₂ molecules, fcc Cu, graphite, O₂ molecules and solid Br₂.", "Our list of phases has no other structure of this formula, so none was compared.", "r²SCAN binds monovalent Cu in oxides too weakly against divalent Cu and the metal, by about 0.1 eV for each Cu atom in our test against measurement. So it makes Cu₂O unstable against CuO and Cu, though the real one is stable.", "Without a U, the gap in r²SCAN+rVV10 of a compound with moments on an open d shell can be several times too narrow.", "r²SCAN+rVV10 can choose the wrong magnetic order, or give one to a crystal that really has none."], "caution": "Some of these results are doubtful; see the notes after them.", "structure": {"cell": {"a": 4.623, "b": 12.99, "c": 16.197, "beta": 107}, "sites": [["N", "4e", 0.2213, 0.0893, 0.9414], ["H", "4e", 0.1503, 0.7148, 0.232], ["H", "4e", 0.0763, 0.1332, 0.8957], ["H", "4e", 0.3594, 0.0512, 0.912], ["H", "4e", 0.3532, 0.1379, 0.986], ["H", "4e", 0.4391, 0.5309, 0.8941], ["Cu", "2a", 0, 0, 0], ["C", "4e", 0.0029, 0.1524, 0.2662], ["C", "4e", 0.0584, 0.1257, 0.1893], ["C", "4e", 0.1477, 0.0969, 0.3398], ["C", "4e", 0.2526, 0.0447, 0.181], ["C", "4e", 0.333, 0.0139, 0.3369], ["C", "4e", 0.376, 0.5114, 0.7583], ["O", "4e", 0.3147, 0.0226, 0.1097], ["Br", "4e", 0.0918, 0.1358, 0.4472], ["Br", "4e", 0.1338, 0.7036, 0.4111], ["Br", "4e", 0.3941, 0.1305, 0.7475]], "relaxed_in": "r²SCAN+rVV10", "before_relaxation": {"source": "a measured one from the Crystallography Open Database", "space_group": "P2_1/c", "cell": {"a": 4.825, "b": 13.027, "c": 16.221, "beta": 106.54}, "sites": [["N", "4e", 0.2287, 0.0869, 0.9437], ["H", "4e", 0.112, 0.704, 0.23], ["H", "4e", 0.114, 0.121, 0.906], ["H", "4e", 0.342, 0.043, 0.919], ["H", "4e", 0.344, 0.129, 0.977], ["H", "4e", 0.424, 0.524, 0.887], ["Cu", "2a", 0, 0, 0], ["C", "4e", 0.0121, 0.1484, 0.2671], ["C", "4e", 0.0622, 0.1209, 0.1902], ["C", "4e", 0.1506, 0.0944, 0.3396], ["C", "4e", 0.2455, 0.041, 0.1815], ["C", "4e", 0.3287, 0.0129, 0.3367], ["C", "4e", 0.3665, 0.5136, 0.7575], ["O", "4e", 0.2984, 0.0171, 0.1084], ["Br", "4e", 0.0966, 0.1325, 0.4472], ["Br", "4e", 0.1257, 0.6996, 0.4094], ["Br", "4e", 0.4026, 0.1295, 0.747]]}}, "values": {"formation_energy_eV_per_atom": -0.13, "energy_above_hull_meV_per_atom": 296, "cohesive_energy_eV_per_atom": 4.5, "band_gap_eV": 1.41, "gap_is_direct": false, "least_direct_gap_eV": 1.76, "density_g_per_cm3": 2.7, "volume_Å3_per_atom": 14.09, "magnetic_order": "ferromagnetic", "kind_of_order_is_decided_in_this_method": false, "net_moment_μB_per_formula_unit": 1.0, "covalent_groups_of_non_metals_per_formula_unit": {"NH3": 2, "C6H2Br3O": 2}, "dimensions_of_bonding": 0, "is_polar": false, "nearest_neighbours_Å": {"N–H": 1.02, "H–C": 1.08, "C–O": 1.3, "C–C": 1.38, "C–Br": 1.9, "Cu–O": 1.96}, "neighbours": {"N": "3 H (2 at 1.02 and 1 at 1.03 Å) and 1 Cu at 1.97 Å", "H1 and H5": "1 C at 1.08 Å", "H2": "1 N at 1.02 Å, facing 1 Br at 3.11 Å (N–H···Br 113°, beyond van der Waals contact)", "H3": "1 N at 1.03 Å, facing 1 O at 1.90 Å (N–H···O 164°)", "H4": "1 N at 1.02 Å, facing 1 Br at 2.61 Å (N–H···Br 154°)", "Cu": "2 O at 1.96 Å and 2 N at 1.97 Å [CuO₂N₂ square]", "C1 and C5": "1 H at 1.08 Å and 2 C at 1.38 to 1.39 Å (C–C–C 118°)", "C2, C3 and C6": "2 C at 1.38 to 1.42 Å (122 to 124° apart) and 1 Br at 1.90 Å", "C4": "1 O at 1.30 Å and 2 C at 1.42 Å", "O": "1 C at 1.30 Å and 1 Cu at 1.96 Å (C–O–Cu 123°)", "Br1, Br2 and Br3": "1 C at 1.90 Å"}, "lowest_mixture_of_other_formulas": [{"formula": "C", "share_of_atoms": 0.343}, {"formula": "NH4Br", "space_group": "P-43m", "share_of_atoms": 0.242, "formation_energy_eV_per_atom": -0.6, "structure_is_from": "the Materials Project"}, {"formula": "NH4Br3", "space_group": "Pnma", "share_of_atoms": 0.162, "formation_energy_eV_per_atom": -0.467, "structure_is_by_analogy": true}, {"formula": "(H3O)Br", "space_group": "R3m", "share_of_atoms": 0.101, "formation_energy_eV_per_atom": -0.827, "structure_is_from": "the Materials Project"}, {"formula": "CuBr2", "space_group": "C2/m", "share_of_atoms": 0.091, "formation_energy_eV_per_atom": -0.422, "structure_is_from": "the Materials Project"}, {"formula": "CO2", "space_group": "Pa-3", "share_of_atoms": 0.061, "formation_energy_eV_per_atom": -1.384, "structure_is_from": "the Materials Project"}], "energy_above_that_mixture_meV_per_atom": 296}, "measured": ["Measured at 295 K: a = 4.825 Å, b = 13.027 Å, c = 16.221 Å and β = 106.54° (Tatar et al., Acta Crystallographica C, 2000; COD 2011063). The relaxed volume is 4.8% smaller. In the measured cell, the relaxed fractional coordinates put every atom but H within 0.11 Å of its measured place, and every H within 0.27 Å. A measured place of H is often rough, above all where it was found with X-rays, which hardly see H and put it too near the atom that it is bonded to."], "notes_on_the_results": {"notes": ["DFT reaches this structure both by itself and after a learned potential has taken the relaxation's first steps. No distortion of lower symmetry was looked for, except any that an order of spins or orbitals brings, so the crystal may be unstable against one.", "The lowest orders that were compared lie within 1 meV per magnetic atom of each other, so in this method the crystal would order only below about 10 K, if at all, unless other pairs of spins couple more strongly.", "The strongest bonds, judged by their lengths, form separate CuC₁₂O₂N₂H₁₀Br₆ groups, and the shortest contact between those is H–O at 1.90 Å. Between atoms other than H it is N–O at 2.90 Å.", "The magnetic order is undecided, since the lowest states are too close to rank with confidence.", "The band gap runs from the top of the valence bands at the zone-boundary point k = (0.5, 0.5, −0.5) in the majority spin to the bottom of the conduction bands at Γ in the other. The least direct gap within one spin lies at a point near k = (0.5, 0.33, −1). Here k is in the reciprocal axes of the conventional cell."]}, "run_times": {"relaxation_and_ground_state": ["The learned potential PET-MAD, first guess at the structure, which DFT may not use (66 atoms): 26 s on 4 vCPUs (Intel Xeon).", "r²SCAN+rVV10 single point, 12 runs: from 11 s (66 atoms, 6 k-points, light settings) to 37 s (132 atoms, 4 k-points, spin-polarised, light settings) on 16 vCPUs, summing to 4.7 min.", "r²SCAN+rVV10 relaxation, 6 runs (spin-polarised): from 28 s (66 atoms, 6 k-points, 8 steps) to 5.4 min (132 atoms, 24 k-points, 2 steps) on 16 vCPUs, summing to 10 min.", "r²SCAN+rVV10 single point with band energies, 3 runs (66 atoms, 48 k-points, spin-polarised): from 53 s (bands at 40 k-points) to 2.0 min (bands at 15 k-points) on 16 vCPUs, summing to 4.4 min.", "Together these used 5.2 vCPU-hours."]}}